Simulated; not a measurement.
{"formula": "RbGaTe2", "space_group": "I4/mcm", "property": "electric field gradients and quadrupole couplings", "method": {"name": "r²SCAN+rVV10", "program": "dft", "known_error": "In our tests on 74 crystals, 83 quadrupole couplings of various elements lay typically 10% from the measured ones, and within 25% four times in five, though small ones can be far off."}, "notes": ["The gradients are for atoms at rest. Vzz is the tensor's principal value of largest size. A coupling is the size of eQVzz/h, for the isotope's tabulated quadrupole moment Q (Stone, IAEA, INDC(NDS)-0833, 2021).", "Spin–orbit coupling is left out, which can move the gradients at and beside Te. In our tests it moved some heavy elements' by next to nothing, and Bi's in Bi₂Se₃ by over half.", "The remaining notes are on the crystal's structure and ground state.", "Without spin–orbit coupling, a narrow gap in r²SCAN+rVV10 of a compound of Sb, Te, Hg or Tl can be too wide as well as too narrow.", "With spin–orbit coupling a gap in r²SCAN+rVV10 is usually too narrow, so it needn't be nearer the real one than the gap without."], "structure": {"cell": {"a": 8.746, "c": 7.018}, "sites": [["Rb", "4a", 0, 0, 0.25], ["Ga", "4b", 0, 0.5, 0.25], ["Te", "8h", 0.161, 0.661, 0]], "relaxed_in": "r²SCAN+rVV10", "starting_structure": "a calculated one, made by putting other elements into a structure from the Materials Project or the Crystallography Open Database and relaxing it with the learned potential PET-OMat"}, "values": {"sites": {"Rb": {"Vzz_1e21_V_per_m2": 5.24, "asymmetry": 0.0, "isotope": "87Rb", "quadrupole_coupling_size_MHz": 16.9, "highest_NQR_line_MHz": 8.45}, "Ga": {"Vzz_1e21_V_per_m2": -1.57, "asymmetry": 0.0, "Vzz_axis": "along c", "isotope": "69Ga", "quadrupole_coupling_size_MHz": 6.47, "highest_NQR_line_MHz": 3.24}, "Te": {"Vzz_1e21_V_per_m2": -38.7, "asymmetry": 0.61}}}, "ground_state": {"method": "r²SCAN+rVV10", "program": "dft", "energy_above_hull_meV_per_atom": 0, "magnetic_order": "none"}, "notes_on_the_results": {"notes": ["By Löwdin's projections, Ga's p orbital along the axis of Vzz holds 0.60 electrons, and the two across it 0.64 each on average. These counts move charge from anions to cations, so they compare only between sites with like neighbours, and to about 0.03 electron. In our tests an imbalance of under 0.2 electron followed the gradient poorly."]}, "run_times": {"this_property": ["r²SCAN+rVV10 single point with electric field gradients (8 atoms, 192 k-points): 31 s on 4 vCPUs (Intel Xeon).", "r²SCAN+rVV10 single point (8 atoms, 192 k-points): 19 s on 4 vCPUs (Intel Xeon).", "Together these used 3.3 vCPU-minutes."]}}